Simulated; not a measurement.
{"material": "amorphous Si₅₅Ca₃₇Ti₈ oxide", "nominal_atomic_percent": {"Ca": 14.07, "O": 61.98, "Si": 20.91, "Ti": 3.04}, "how_its_cells_were_made": "The learned potential PET-MAD-S 1.6 cooled 6 melts of about 100 atoms (starting temperature 3700 to 4000 K) at 82 to 89 K/ps, with its pressure corrected to DFT's, to 45% of their starting temperature, and then to 300 K in a few ps. VASP, in r²SCAN+rVV10 without spin, then relaxed each glass's atoms and volume at 0 K. Springs kept the hot anions from pairing. So fast a quench leaves more disorder than a real glass has, and the composition may really crystallise or unmix.", "cell": "Number 1 of 6. One cell's values scatter about the glass's.", "atoms_in_the_cell": {"Ca": 14, "O": 62, "Si": 21, "Ti": 3}, "structure": {"method": "A learned potential's quench, last relaxed in r²SCAN+rVV10 by our DFT code.", "cubic_cell_side_angstrom": 11.115, "positions_angstrom": {"Ca": [[4.14, 8.82, 9.29], [8.83, 6.21, 3.45], [4.71, 4.43, 2.63], [8.68, 7.78, 9.56], [0.17, 0.51, 4.3], [5.78, 1.0, 6.4], [7.21, 3.52, 8.29], [3.32, 5.64, 10.68], [9.12, 9.71, 2.18], [2.02, 4.49, 5.0], [6.89, 10.75, 10.7], [0.58, 7.35, 3.58], [0.59, 7.31, 7.24], [10.82, 2.41, 7.16]], "O": [[0.01, 9.51, 7.76], [3.79, 1.7, 5.34], [5.9, 1.76, 8.79], [10.16, 7.1, 1.88], [1.29, 6.34, 0.67], [3.6, 4.96, 8.32], [4.21, 7.4, 7.2], [3.06, 3.19, 3.32], [7.31, 6.62, 0.13], [0.36, 2.9, 4.98], [4.99, 6.7, 9.56], [1.61, 3.72, 9.45], [1.23, 9.51, 3.81], [4.79, 10.83, 9.99], [4.57, 5.34, 4.83], [1.16, 5.13, 7.12], [7.63, 8.11, 6.41], [1.46, 0.59, 6.36], [7.7, 10.72, 6.59], [7.11, 0.74, 4.45], [5.56, 8.43, 0.97], [6.91, 10.83, 1.91], [9.33, 10.37, 4.29], [10.74, 7.77, 10.56], [5.05, 1.44, 3.04], [2.03, 7.11, 9.18], [7.21, 9.32, 8.79], [5.42, 4.73, 0.58], [9.99, 7.26, 5.21], [2.53, 0.56, 3.35], [7.74, 4.19, 10.38], [3.61, 9.4, 2.55], [6.0, 5.39, 7.42], [3.75, 0.79, 7.73], [3.4, 1.99, 10.03], [9.46, 6.74, 7.74], [2.76, 9.27, 7.25], [6.61, 4.21, 3.76], [10.08, 5.25, 10.88], [1.07, 1.17, 8.84], [4.76, 8.03, 4.94], [9.44, 1.34, 5.82], [7.42, 2.18, 2.26], [7.92, 4.72, 1.72], [11.05, 2.42, 2.53], [0.27, 5.03, 3.51], [7.52, 7.75, 2.62], [5.41, 9.67, 6.91], [6.51, 3.15, 6.19], [3.58, 10.09, 5.12], [3.2, 7.95, 0.36], [9.71, 2.66, 0.24], [9.15, 3.71, 3.74], [10.34, 0.25, 1.33], [2.4, 6.76, 4.71], [1.91, 9.75, 9.8], [1.12, 1.97, 0.29], [7.97, 5.69, 5.63], [2.42, 2.99, 7.03], [8.05, 8.99, 0.3], [4.14, 6.82, 2.66], [9.53, 3.42, 8.79]], "Si": [[4.12, 8.18, 1.66], [6.6, 0.9, 2.89], [1.77, 2.11, 9.95], [9.41, 3.87, 10.32], [7.02, 9.37, 7.21], [3.96, 6.79, 4.35], [10.81, 1.74, 1.06], [7.8, 3.59, 2.89], [8.5, 0.19, 5.26], [6.97, 5.06, 0.41], [10.8, 3.55, 3.68], [2.16, 4.3, 8.01], [3.58, 1.74, 3.69], [10.81, 6.51, 0.53], [4.5, 1.08, 9.23], [2.78, 1.46, 6.61], [7.11, 7.95, 1.11], [4.74, 6.17, 8.08], [8.81, 6.97, 6.3], [4.08, 8.89, 6.24], [2.72, 10.07, 3.74]], "Ti": [[1.5, 8.09, 10.49], [1.43, 10.39, 8.06], [6.33, 4.78, 5.61]]}}, "density": {"method": "The volume that VASP's r²SCAN+rVV10 gave after the learned potential's quench.", "known_error": "It was 4% from the measured density (root mean square) in 45 oxide glasses and dense films.", "g_per_cm3": 2.76}, "thermal_conductivity": {"method": "Calculated by the harmonic theory of Allen and Feldman, in r²SCAN+rVV10 without spin, by our plane-wave PAW DFT code. That relaxed the cell's atoms again at its volume, to 0.003 eV/Å, and found its force constants by perturbation theory, at 500 eV and Γ. They were interpolated to 4×4×4 wavevectors, with the long-ranged forces of the Born charges. A mode's diffusivity sums its couplings to the others by the heat flux, and we gave that sum's delta function a Gaussian's standard deviation of 1.3 meV, which is four spacings of the lower half of the modes. The modes have Bose–Einstein statistics, and the structure is frozen at every temperature. Anharmonicity, the long free paths of sound waves, any electrons' heat and a film's interfaces are left out.", "known_error": "It usually reads low, and it failed its check on films. For about 55 bulk oxide glasses at room temperature, it gave a median 0.8 of the measured value, and 0.65 to 1.1 for eight in ten. About a quarter of those were measured as diffusivities, which we multiplied by our own heat capacities. For 19 oxide and nitride films the median was 0.8 too, but that range was 0.5 to 1.6, and it predicted the changes between one laboratory's films no better than assuming none. In–Zn and In–Ga–Zn oxides read 0.45 to 0.75, and no oxide of Hf or Zr could be checked. Other temperatures are nearly unchecked, and the cold values can be much lower still, as Si₃N₄'s was at 100 K.", "at_300_k_w_per_m_k": 0.835, "along_x_y_and_z_at_300_k_w_per_m_k": [0.803, 0.841, 0.86], "by_temperature_w_per_m_k": {"100 K": 0.451, "150 K": 0.609, "200 K": 0.712, "250 K": 0.783, "300 K": 0.835, "400 K": 0.904, "500 K": 0.947, "600 K": 0.974}}, "dielectric_response": {"method": "Perturbation theory in r²SCAN+rVV10 by our DFT code, on a shifted 2×2×2 mesh, with the ions' part from the harmonic modes at Γ. One soft mode can dominate that part in a cell.", "known_error": "These weren't themselves checked against measurements. In 356 oxide cells both constants were a median 2% above those of a method in VASP, whose static constant erred by about 25% against measured oxides. That one was 1.6 to 1.8 times too high for five of nine films with much La or Zr, and only 0.4 to 0.6 of the four highest measured constants, those of Nb₂O₅, SrTa₂O₆, LaLuO₃ and a bismuth borate.", "electronic_dielectric_constant": 2.7, "static_dielectric_constant": 8.48, "mean_born_charges_e": {"Ca": 2.36, "O": -1.81, "Si": 3.22, "Ti": 3.74}}, "run_times": ["r²SCAN+rVV10 relaxation, perturbation theory with a field and Allen–Feldman sums in our DFT code (100 atoms): 457 s on 16 vCPUs (AMD EPYC)."]}